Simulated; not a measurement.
{"material": "amorphous SiO₂/largely crystalline HfO₂ with an oxide layer of 75% Pa and 25% Eu", "family": "dipole layers between amorphous silica and largely crystalline hafnia", "design": {"dopant": "Pa", "codopant": "Eu", "share": 25}, "added_cations_1e14_per_cm2": {"Eu": 1.81, "Pa": 5.44}, "method": "Learned potentials made this structure. NEP89 quenched the two films, and PET-MAD relaxed them, and then, with every mass set to 25 u, melted the middle of the stack at 5000 K, held it at 3200 K for 4.5 ps, cooled it to 1400 K in 9 ps and then to 100 K, and relaxed it. r²SCAN in VASP at 420 eV (PAW, Γ point, dipole correction) then relaxed it for up to 12 steps, towards 0.12 eV/Å. Atoms tagged 0 stayed where the potentials put them, and those tagged 2 moved as one body. A threshold shift is the vacuum step of a blank, which is the same stack with a layer of HfO₂, less this stack's. The learned potential is poor for open 4f shells, so it melted Y in place of Eu, and only the DFT relaxation tells the two apart. There Eu is trivalent, with its 4f electrons held in the core, so their levels are left out of the gap. Our DFT code has no PAW file of Eu, Gd or Yb with 4f in the core, so VASP calculated these cells. The undoped ones are our DFT code's.", "check_against_measurements": "This method missed its check: for six elements, differences between mean shifts were 0.32 V off, where 0.25 was allowed and predicting no change gives 0.44. That supports a large change's direction, and not its size. The other quantities are unchecked. No measured shift was compared for Eu. No measured shift was compared for Pa.", "limits": "There is no silicon channel, gate metal or fixed charge, and the layer was put at the interface by hand. The potentials have no explicit long-range electrostatics. PET-MAD's energies favour large dipoles more than r²SCAN's do, so it probably exaggerates differences between layers. The slab's free faces can set its gap. The melt's height is fixed by an assumed volume for each oxide, which the added thickness mostly repeats.", "note": "This is one small glass. Its step scatters from glass to glass by 0.6 to 1.2 V, depending on the layer, so only the mean of many is a prediction. A state's shares are of its weight inside VASP's PAW spheres, and another division would give other shares.", "zero_of_the_shifts": "The blank only adds HfO₂ to HfO₂, which should shift nothing, yet its vacuum step lies 0.26 ± 0.05 V from that of the stack with no layer, for an unknown cause. So the zero of these shifts is unsure by about that much, and those from the blank were mostly more negative than the measured ones.", "threshold_shift_of_all_cells_V": {"mean": -0.34, "standard_error": 0.055, "cells": 128, "mean_from_the_stack_with_no_layer": -0.075}, "r2SCAN": {"vacuum_step_hafnia_less_silica_eV": -1.793, "slab_gap_eV": 2.615, "highest_filled_state_shares": {"Si": 0.0, "O": 0.54, "Hf": 0.0, "Eu": 0.0, "Pa": 0.46}, "lowest_empty_state_shares": {"Si": 0.0, "O": 0.02, "Hf": 0.01, "Eu": 0.0, "Pa": 0.96}, "threshold_shift_V": 0.545, "largest_force_left_eV_per_angstrom": 0.424, "dopants": {"Eu": {"effective_coordination_number": 6.08, "oxygen_bond_angstrom": 2.323, "share_of_its_oxygens_on_Si": 0.67, "share_of_its_oxygens_on_Hf": 0.17}, "Pa": {"effective_coordination_number": 5.28, "oxygen_bond_angstrom": 2.181, "share_of_its_oxygens_on_Si": 0.31, "share_of_its_oxygens_on_Hf": 0.48}}, "Si_O_Si_bridges": 40, "oxygens_on_one_Si": 16, "O_O_bonds": 0}, "structure_from_the_learned_potentials": {"cell_angstrom": [10.5, 10.5, 30.0], "elements": "Si O O O O O O Si O Si O O Si O Si Si O O O O O O O Si O Si Si Si O Si O O Si O Si O O O Si Si O O O O O O Si Si O O O O O O Si Si O O O O O Si Si O O O O Si O Si O Si Hf O O Hf O O Hf Hf Hf O O Hf O O Hf O O O O O O Hf Hf O O Hf O O O O O O O O Hf O O Hf O O Hf Hf O O Hf O O O O O O Hf O Hf O O O Hf O O O Hf Hf Hf Hf O O O O O Hf Hf O Eu Pa O O Pa O O O O O O O Eu O O O O O Pa Pa O O O Pa Pa", "tags": "11101010101011101001100101010110001111101001011000011100110100110100000121111222111222112121221211121112111222122122121122212111121221212121222211111111111111111111111111", "positions_angstrom": [[8.648, 3.829, 15.406], [8.038, 4.24, 16.898], [5.248, 2.474, 14.295], [4.388, 4.452, 6.366], [2.702, 8.669, 12.114], [7.135, 4.186, 6.299], [9.347, 1.65, 11.06], [8.097, 5.47, 6.675], [2.429, 5.596, 18.688], [2.338, 1.19, 6.111], [6.698, 1.414, 10.084], [5.652, 2.505, 7.744], [4.988, 8.241, 9.797], [6.463, 8.711, 10.438], [6.735, 1.924, 13.805], [0.326, 8.301, 8.736], [7.484, 6.373, 10.329], [5.387, 7.601, 8.344], [7.51, 8.94, 7.277], [3.808, 2.578, 16.509], [3.504, 1.047, 12.632], [2.685, 3.723, 8.079], [7.8, 0.941, 7.868], [0.485, 1.649, 10.868], [9.202, 10.196, 5.722], [2.36, 9.168, 17.184], [0.176, 9.542, 6.053], [10.463, 1.61, 15.638], [9.549, 5.746, 5.974], [3.064, 2.277, 11.715], [6.049, 5.043, 15.093], [5.148, 8.707, 6.082], [6.307, 1.23, 8.515], [0.181, 9.492, 7.668], [2.364, 9.427, 10.697], [2.554, 3.896, 14.441], [9.343, 8.228, 9.59], [3.876, 9.48, 9.972], [7.398, 5.058, 9.401], [5.132, 10.328, 6.338], [3.343, 7.909, 16.992], [1.743, 5.409, 6.138], [5.978, 4.854, 8.58], [6.954, 0.355, 13.752], [0.517, 6.892, 7.945], [3.278, 2.05, 10.066], [3.599, 7.293, 12.202], [0.481, 6.482, 6.371], [0.49, 7.967, 5.586], [2.345, 2.781, 5.653], [3.814, 0.568, 5.793], [8.276, 8.264, 12.102], [1.55, 8.397, 9.743], [7.63, 2.67, 14.962], [2.765, 4.144, 6.508], [6.256, 7.944, 7.013], [7.851, 3.742, 10.206], [0.933, 9.117, 16.479], [8.501, 5.274, 8.25], [1.408, 2.464, 11.95], [6.557, 0.323, 5.676], [7.849, 10.387, 6.606], [7.824, 2.306, 10.927], [1.197, 5.658, 15.753], [1.267, 0.123, 5.481], [0.768, 2.418, 9.471], [5.297, 0.058, 7.964], [2.272, 2.344, 8.824], [1.971, 1.234, 7.694], [5.749, 4.013, 7.19], [7.004, 6.656, 6.395], [8.045, 7.9, 10.572], [10.222, 2.222, 24.084], [0.13, 4.111, 17.8], [9.702, 1.911, 19.641], [1.286, 5.687, 20.342], [5.077, 7.232, 19.866], [3.824, 3.97, 24.51], [2.381, 7.469, 22.989], [4.972, 5.719, 24.076], [7.396, 6.378, 15.913], [10.287, 4.271, 20.364], [9.801, 9.585, 19.335], [10.22, 5.721, 24.092], [6.222, 5.72, 22.492], [6.264, 0.468, 24.458], [8.964, 3.797, 18.878], [7.381, 0.418, 20.733], [9.072, 7.472, 24.519], [7.19, 3.855, 20.828], [9.075, 0.478, 24.518], [1.935, 0.499, 20.777], [9.073, 3.97, 24.514], [4.971, 9.216, 24.082], [0.976, 9.031, 20.377], [0.971, 9.214, 22.507], [4.892, 7.209, 13.189], [6.196, 2.005, 20.417], [2.1, 2.207, 18.735], [1.015, 3.972, 24.457], [4.77, 0.437, 20.732], [5.542, 4.868, 18.691], [2.264, 3.966, 20.93], [3.499, 9.218, 22.695], [8.906, 7.3, 17.007], [6.012, 1.089, 16.675], [6.471, 5.754, 20.301], [8.751, 2.222, 22.695], [1.015, 0.471, 24.457], [7.637, 7.471, 22.985], [10.446, 7.226, 19.891], [3.824, 7.469, 24.509], [10.222, 9.22, 24.094], [8.732, 7.708, 18.975], [8.75, 9.223, 22.708], [3.496, 5.719, 22.693], [5.946, 9.19, 20.312], [0.978, 2.22, 22.501], [8.766, 5.281, 14.703], [4.867, 9.673, 18.642], [0.97, 5.724, 22.505], [3.502, 2.218, 22.7], [6.265, 3.976, 24.457], [0.978, 2.441, 20.374], [3.824, 0.467, 24.513], [3.438, 0.66, 19.108], [2.148, 9.389, 18.818], [3.254, 0.014, 16.93], [1.551, 1.775, 15.78], [7.638, 0.472, 22.99], [4.799, 2.242, 18.962], [8.749, 5.722, 22.704], [6.264, 7.466, 24.453], [4.177, 6.418, 18.048], [7.635, 3.972, 22.985], [8.63, 0.532, 18.464], [4.97, 2.219, 24.089], [7.379, 8.045, 14.854], [6.224, 2.226, 22.506], [7.4, 2.287, 18.68], [1.014, 7.471, 24.467], [6.225, 9.215, 22.5], [2.386, 3.969, 22.984], [2.387, 0.468, 22.986], [4.267, 7.078, 10.702], [6.411, 8.912, 13.021], [0.61, 5.495, 13.815], [10.415, 5.168, 12.162], [3.942, 5.04, 16.563], [5.812, 9.459, 16.651], [2.207, 7.485, 20.92], [2.681, 6.108, 12.834], [1.282, 0.165, 10.814], [9.702, 1.518, 17.069], [10.125, 3.192, 15.144], [10.072, 0.453, 14.598], [7.474, 7.576, 20.803], [3.5, 1.042, 14.816], [0.02, 7.675, 14.132], [7.184, 2.578, 12.385], [7.304, 9.235, 18.77], [8.139, 5.72, 19.153], [4.847, 9.644, 14.897], [4.328, 4.695, 13.876], [9.57, 8.943, 15.315], [8.266, 9.964, 16.651], [5.966, 7.217, 17.082], [3.909, 3.634, 12.083], [5.661, 3.151, 17.086], [1.97, 3.9, 16.856]]}, "structure_after_r2SCAN": {"cell_angstrom": [10.5, 10.5, 30.0], "elements": "Si O O O O O O Si O Si O O Si O Si Si O O O O O O O Si O Si Si Si O Si O O Si O Si O O O Si Si O O O O O O Si Si O O O O O O Si Si O O O O O Si Si O O O O Si O Si O Si Hf O O Hf O O Hf Hf Hf O O Hf O O Hf O O O O O O Hf Hf O O Hf O O O O O O O O Hf O O Hf O O Hf Hf O O Hf O O O O O O Hf O Hf O O O Hf O O O Hf Hf Hf Hf O O O O O Hf Hf O Eu Pa O O Pa O O O O O O O Eu O O O O O Pa Pa O O O Pa Pa", "tags": "11101010101011101001100101010110001111101001011000011100110100110100000121111222111222112121221211121112111222122122121122212111121221212121222211111111111111111111111111", "positions_angstrom": [[8.688, 3.45, 15.243], [8.207, 3.889, 16.753], [5.3, 2.382, 14.126], [4.388, 4.452, 6.366], [2.718, 8.535, 12.106], [7.135, 4.186, 6.299], [9.39, 1.594, 11.03], [8.097, 5.47, 6.675], [2.504, 5.243, 18.354], [2.338, 1.19, 6.111], [6.714, 1.368, 10.087], [5.652, 2.505, 7.744], [4.991, 8.223, 9.783], [6.478, 8.647, 10.423], [6.728, 1.754, 13.643], [0.326, 8.301, 8.736], [7.492, 6.333, 10.35], [5.387, 7.601, 8.344], [7.51, 8.94, 7.277], [3.882, 2.605, 16.296], [3.561, 0.902, 12.463], [2.685, 3.723, 8.079], [7.8, 0.941, 7.868], [0.523, 1.618, 10.866], [9.202, 10.196, 5.722], [2.4, 8.867, 16.898], [0.176, 9.542, 6.053], [10.602, 1.227, 15.388], [9.549, 5.746, 5.974], [3.133, 2.221, 11.666], [6.097, 4.611, 15.238], [5.148, 8.707, 6.082], [6.307, 1.23, 8.515], [0.181, 9.492, 7.668], [2.388, 9.392, 10.72], [2.452, 3.71, 14.253], [9.353, 8.206, 9.578], [3.9, 9.456, 10.006], [7.407, 5.03, 9.4], [5.132, 10.328, 6.338], [3.484, 7.688, 16.72], [1.743, 5.409, 6.138], [5.978, 4.854, 8.58], [6.81, 0.192, 13.485], [0.517, 6.892, 7.945], [3.312, 2.034, 10.024], [3.483, 7.07, 12.112], [0.481, 6.482, 6.371], [0.49, 7.967, 5.586], [2.345, 2.781, 5.653], [3.814, 0.568, 5.793], [8.31, 8.219, 12.092], [1.564, 8.394, 9.735], [7.634, 2.26, 14.938], [2.765, 4.144, 6.508], [6.256, 7.944, 7.013], [7.848, 3.692, 10.162], [0.992, 8.749, 16.145], [8.501, 5.274, 8.25], [1.47, 2.439, 11.943], [6.557, 0.323, 5.676], [7.849, 10.387, 6.606], [7.879, 2.256, 10.872], [0.866, 5.208, 15.53], [1.267, 0.123, 5.481], [0.784, 2.415, 9.484], [5.297, 0.058, 7.964], [2.272, 2.344, 8.824], [1.971, 1.234, 7.694], [5.749, 4.013, 7.19], [7.004, 6.656, 6.395], [8.081, 7.854, 10.557], [10.276, 1.829, 23.74], [0.204, 3.701, 17.795], [9.711, 1.526, 19.401], [1.302, 5.281, 20.0], [5.117, 6.881, 19.557], [3.878, 3.578, 24.166], [2.435, 7.077, 22.644], [5.026, 5.326, 23.732], [7.483, 6.006, 15.74], [10.281, 3.878, 20.232], [9.874, 9.182, 19.046], [10.274, 5.328, 23.748], [6.276, 5.327, 22.148], [6.318, 0.076, 24.114], [8.968, 3.426, 18.758], [7.448, 0.02, 20.432], [9.126, 7.08, 24.175], [7.252, 3.465, 20.446], [9.129, 0.085, 24.174], [1.996, 0.111, 20.47], [9.127, 3.577, 24.17], [5.025, 8.824, 23.738], [1.042, 8.623, 20.069], [1.025, 8.822, 22.163], [4.744, 6.808, 13.147], [6.245, 1.581, 20.1], [2.159, 1.812, 18.462], [1.069, 3.58, 24.113], [4.842, 0.047, 20.449], [5.537, 4.53, 18.318], [2.311, 3.592, 20.587], [3.553, 8.825, 22.35], [8.971, 6.999, 16.76], [5.777, 0.723, 16.266], [6.471, 5.389, 19.958], [8.805, 1.83, 22.351], [1.069, 0.078, 24.113], [7.691, 7.079, 22.641], [10.494, 6.835, 19.59], [3.878, 7.076, 24.165], [10.276, 8.828, 23.75], [8.782, 7.339, 18.721], [8.804, 8.831, 22.364], [3.55, 5.327, 22.349], [6.0, 8.819, 19.998], [1.032, 1.827, 22.157], [8.698, 4.846, 14.435], [4.969, 9.343, 18.342], [1.024, 5.331, 22.161], [3.556, 1.826, 22.356], [6.319, 3.583, 24.113], [1.024, 2.063, 20.045], [3.878, 0.075, 24.169], [3.476, 0.315, 18.817], [2.194, 8.997, 18.534], [3.234, -0.245, 16.732], [1.666, 1.524, 15.501], [7.692, 0.08, 22.646], [4.874, 1.86, 18.675], [8.803, 5.33, 22.36], [6.318, 7.073, 24.109], [4.218, 6.12, 17.707], [7.689, 3.58, 22.641], [8.755, 0.132, 18.186], [5.024, 1.827, 23.745], [7.359, 7.684, 14.69], [6.278, 1.833, 22.162], [7.448, 1.836, 18.322], [1.068, 7.079, 24.122], [6.279, 8.823, 22.156], [2.44, 3.576, 22.64], [2.441, 0.076, 22.642], [4.288, 7.032, 10.669], [6.276, 8.683, 12.867], [0.479, 5.092, 13.431], [10.179, 4.894, 11.79], [3.708, 5.123, 15.995], [5.926, 9.071, 16.402], [2.244, 7.059, 20.59], [2.499, 5.9, 12.613], [1.312, 0.134, 10.833], [9.913, 1.004, 16.838], [10.14, 2.794, 14.954], [10.176, 0.101, 14.325], [7.501, 7.195, 20.488], [3.7, 0.794, 14.692], [-0.073, 7.244, 13.867], [7.324, 2.521, 12.365], [7.387, 8.876, 18.466], [8.153, 5.376, 18.873], [4.871, 9.219, 14.684], [4.261, 4.581, 13.91], [9.594, 8.62, 14.995], [8.218, 9.676, 16.303], [6.056, 6.869, 16.893], [3.991, 3.557, 12.069], [5.828, 2.768, 16.803], [1.901, 3.712, 16.526]]}, "run_times": ["melt and quench of 2 cells with the learned potential PET-MAD, 64 runs (170 atoms): 2,748 to 5,863 s each on 4 vCPUs (AMD EPYC, Intel Xeon).", "r²SCAN relaxation in VASP, 128 runs (170 atoms): 1,240 to 6,112 s each on 16 vCPUs (AMD EPYC, Intel Xeon).", "HSE06 single point in VASP, 4 runs (170 atoms): 1,778 to 3,280 s each on 16 vCPUs (AMD EPYC)."]}